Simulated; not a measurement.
{"formula": "C9H11AlO2Se", "space_group": "P-1", "property": "refractive index and optical absorption", "method": {"name": "r²SCAN+rVV10 by independent particles, moved to HSE06's gap, without excitons, local fields, phonons or spin–orbit coupling", "program": "dft", "known_error": "In our tests on three crystals of molecules or rare-gas atoms the refractive index was 6 to 9% too high, partly because their relaxed cells are denser than the measured ones."}, "notes": ["Local fields, which are strong in a molecule or a molecular ion, would lower the index most along its bonds, and can halve the birefringence, though they hardly changed a carbonate's.", "The onsets rest on HSE06's gap, which is too narrow in such crystals, and leave out excitons, which lower a real edge and so take back much of that error, or reverse it. In our two tests, that gap lay 0.3 and 0.4 eV above the measured edge of absorption.", "The remaining notes are on the crystal's structure and ground state.", "In a crystal of molecules, the gap in r²SCAN+rVV10 was typically 35 to 45% narrower than by G₀W₀ in our tests."], "caution": "The crystal's structure or ground state is in some doubt; see the notes after the results.", "structure": {"cell": {"a": 7.13, "b": 8.011, "c": 9.633, "alpha": 100.35, "beta": 90.86, "gamma": 109.13}, "sites": [["Al", "2i", 0.2138, 0.1096, 0.3618], ["H", "2i", 0.0133, -0.0158, 0.1172], ["H", "2i", 0.0387, 0.6972, 0.0563], ["H", "2i", 0.0818, 0.2196, 0.1581], ["H", "2i", 0.1181, 0.9138, 0.7611], ["H", "2i", 0.3209, 0.8236, 0.9169], ["H", "2i", 0.4286, 0.5694, 0.3323], ["H", "2i", 0.2922, 0.3135, 0.8123], ["H", "2i", 0.3441, 0.182, 1.0179], ["H", "2i", 0.4274, 0.8207, 0.5391], ["H", "2i", 0.4284, 0.7001, 0.6753], ["H", "2i", 0.4631, 0.9324, 0.717], ["C", "2i", 0.0168, 0.2504, 0.5811], ["C", "2i", 0.0305, 0.0981, 0.2039], ["C", "2i", 0.1863, 0.6984, 0.0863], ["C", "2i", 0.2176, 0.6286, 0.2036], ["C", "2i", 0.3449, 0.7681, 0.0075], ["C", "2i", 0.4051, 0.624, 0.241], ["C", "2i", 0.5007, 0.1712, 0.3575], ["C", "2i", 0.4378, 0.3082, 0.8399], ["C", "2i", 0.4673, 0.2356, 0.9557], ["O", "2i", 0.1209, 0.8959, 0.4214], ["O", "2i", 0.1691, 0.2689, 0.5119], ["Se", "2i", 0.0047, 0.4697, 0.6908]], "relaxed_in": "r²SCAN+rVV10", "starting_structure": "a measured one from the Crystallography Open Database"}, "values": {"refractive_index_at_long_wavelengths": 1.73, "electronic_permittivity": 3.01, "refractive_index_at_589_nm": 1.77, "refractive_index_at_589_nm_by_polarisation": {"at 51° from b": 1.67, "at 39° from b": 1.76, "at 38° from a": 1.88}, "birefringence_at_long_wavelengths": 0.187, "birefringence_at_589_nm": 0.204, "abbe_number": 27, "onset_of_direct_absorption_at_1_per_μm_eV": 4.9, "onset_above_band_gap_eV": 0.18, "onset_of_direct_absorption_at_10_per_μm_eV": 5.1, "direct_absorption_at_589_nm_per_μm": 0, "efficiency_of_an_ideal_solar_cell_0.5_μm_thick_by_direct_absorption_percent": 0.0}, "ground_state": {"method": "r²SCAN+rVV10", "program": "dft", "energy_above_hull_meV_per_atom": 284, "magnetic_order": "none"}, "notes_on_the_results": {"notes": ["Every transition is moved up by 0.86 eV, which makes the least direct gap 4.81 eV, as in HSE06. The band gap in HSE06 is 4.72 eV, and without phonons nothing is absorbed between the two.", "The transition across r²SCAN+rVV10's least direct gap, at Γ, is forbidden or nearly so: its Kane energy 2|p|²/m is under 0.01 eV. The first transition at that point whose mean Kane energy is 1 eV or more lies 0.79 eV higher.", "Some polarisation reaches 1 per μm at 4.87 eV, and at 5.10 eV all of them do, a spread of 0.23 eV. The first polarisation lies at 47° from c and the last at 41° from c, 85° apart.", "Up to 12 eV, the mean ε₂, smoothed by 0.1 eV, has peaks of 4.8 at 5.9 eV and 2.4 at 8.8 eV.", "The remaining notes are on the crystal's structure and ground state.", "The crystal's relaxation moved far from the starting structure.", "Its volume ends 7% smaller than in the measured structure from which it began. The calculation leaves out thermal and zero-point expansion."]}, "run_times": {"this_property": ["HSE06 single point with band energies (48 atoms, 12 k-points, bands at 6 k-points): 28 s on 16 vCPUs (AMD EPYC).", "r²SCAN+rVV10 single point with independent-particle optics (48 atoms, 40 k-points, 199 bands, k·p interpolation between the k-points): 43 s on 16 vCPUs (AMD EPYC).", "r²SCAN+rVV10 single point with independent-particle optics (48 atoms, 40 k-points, 1 k-point for the optics, 75 empty bands): 29 s on 16 vCPUs (Intel Xeon).", "Together these used 27 vCPU-minutes."]}}